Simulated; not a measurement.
{"material": "amorphous SiO₂/largely crystalline HfO₂ with an oxide layer of 75% Ag and 25% Ti", "family": "dipole layers between amorphous silica and largely crystalline hafnia", "design": {"dopant": "Ag", "codopant": "Ti", "share": 25}, "added_cations_1e14_per_cm2": {"Ag": 5.44, "Ti": 1.81}, "method": "Learned potentials made this structure. NEP89 quenched the two films, and PET-MAD relaxed them, and then, with every mass set to 25 u, melted the middle of the stack at 5000 K, held it at 3200 K for 4.5 ps, cooled it to 1400 K in 9 ps and then to 100 K, and relaxed it. r²SCAN at 500 eV (PAW, Γ point, dipole correction) then relaxed it for up to 12 steps, towards 0.12 eV/Å. Atoms tagged 0 stayed where the potentials put them, and those tagged 2 moved as one body. The undoped stacks' and crystalline oxides' values were calculated beforehand in the DFT code, with the same PAW files. A threshold shift is the vacuum step of a blank, which is the same stack with a layer of HfO₂, less this stack's.", "check_against_measurements": "This method missed its check: for six elements, differences between mean shifts were 0.32 V off, where 0.25 was allowed and predicting no change gives 0.44. That supports a large change's direction, and not its size. The other quantities are unchecked. No measured shift was compared for Ag. Measured with Ti alone, in other stacks: about +0.25 V for 1 nm of its oxide (Maeng et al., Applied Physics Letters 96, 082905, 2010).", "limits": "There is no silicon channel, gate metal or fixed charge, and the layer was put at the interface by hand. The potentials have no explicit long-range electrostatics. PET-MAD's energies favour large dipoles more than r²SCAN's do, so it probably exaggerates differences between layers. The slab's free faces can set its gap. The melt's height is fixed by an assumed volume for each oxide, which the added thickness mostly repeats.", "note": "This is one small glass. Its step scatters from glass to glass by 0.6 to 1.2 V, depending on the layer, so only the mean of many is a prediction. A state's shares are as the DFT code divides it among the atoms, and another division would give other shares.", "zero_of_the_shifts": "The blank only adds HfO₂ to HfO₂, which should shift nothing, yet its vacuum step lies 0.26 ± 0.05 V from that of the stack with no layer, for an unknown cause. So the zero of these shifts is unsure by about that much, and those from the blank were mostly more negative than the measured ones.", "threshold_shift_of_all_cells_V": {"mean": -0.882, "standard_error": 0.079, "cells": 122, "mean_from_the_stack_with_no_layer": -0.603}, "r2SCAN": {"vacuum_step_hafnia_less_silica_eV": -0.179, "slab_gap_eV": 2.764, "highest_filled_state_shares": {"O": 0.43, "Si": 0.0, "Hf": 0.03, "Ag": 0.53, "Ti": 0.01}, "lowest_empty_state_shares": {"O": 0.52, "Si": 0.11, "Hf": 0.01, "Ag": 0.34, "Ti": 0.02}, "threshold_shift_V": -1.37, "largest_force_left_eV_per_angstrom": 0.094, "dopants": {"Ag": {"effective_coordination_number": 2.9, "oxygen_bond_angstrom": 2.287, "share_of_its_oxygens_on_Si": 0.61, "share_of_its_oxygens_on_Hf": 0.61}, "Ti": {"effective_coordination_number": 4.15, "oxygen_bond_angstrom": 1.832, "share_of_its_oxygens_on_Si": 0.56, "share_of_its_oxygens_on_Hf": 0.44}}, "Si_O_Si_bridges": 41, "oxygens_on_one_Si": 14, "O_O_bonds": 0}, "structure_from_the_learned_potentials": {"cell_angstrom": [10.5, 10.5, 29.0], "elements": "O O Si O O O O O O O Si O O O Si Si O O Si Si O O Si Si O O Si O Si Si O Si Si Si Si Si O Si Si O Si O Si O O O O O Si O O O O O O Si O O O O O O O Si O O Si O O O O O Hf O O Hf O O O O O Hf Hf Hf O Hf O O O O Hf O O O Hf O O Hf Hf O O O O O O O Hf O O O Hf Hf Hf O O O O O O O O Hf O O O Hf Hf Hf O Hf O Hf O O Hf O O O O Hf Hf Hf O O O O Ag Ag O O O Ag O Ag Ti O Ag Ag Ti", "tags": "010111010010110100001001011111000111000000000101000011110111110111111000211212212211112222212211112211211212211121122121221121121222211211221221111111111111111", "positions_angstrom": [[8.918, 8.432, 8.547], [3.036, 0.963, 12.094], [9.775, 1.052, 7.313], [7.69, 9.944, 10.404], [10.022, 8.668, 10.89], [5.563, 0.783, 11.2], [4.837, 8.443, 8.145], [8.425, 6.75, 13.323], [6.283, 1.078, 8.761], [0.777, 1.049, 6.726], [7.84, 6.137, 11.969], [5.702, 6.305, 5.716], [0.558, 0.454, 11.27], [4.812, 6.667, 10.146], [7.134, 6.383, 6.589], [2.348, 1.866, 13.283], [3.78, 4.45, 5.461], [2.109, 9.531, 5.601], [1.842, 8.138, 6.442], [5.511, 2.351, 8.115], [9.656, 9.884, 13.264], [2.535, 3.349, 7.415], [4.111, 5.93, 6.112], [8.757, 3.458, 10.601], [6.579, 3.515, 7.892], [1.101, 1.242, 14.153], [0.425, 1.534, 10.111], [3.999, 4.558, 11.649], [0.184, 9.606, 12.077], [8.592, 8.58, 10.125], [4.159, 5.885, 7.736], [8.142, 3.76, 7.614], [2.794, 3.078, 8.984], [3.586, 5.484, 16.904], [2.371, 4.445, 11.513], [0.486, 5.81, 16.747], [8.94, 2.442, 7.014], [2.239, 0.499, 6.299], [9.228, 8.556, 6.956], [8.087, 7.658, 6.187], [5.133, 6.892, 8.579], [8.111, 5.044, 6.589], [3.501, 2.99, 6.151], [4.367, 2.756, 9.184], [4.866, 2.257, 6.641], [10.241, 2.85, 10.758], [2.849, 6.98, 5.793], [8.563, 4.703, 11.608], [3.508, 9.333, 8.474], [3.264, 0.193, 7.58], [6.653, 6.576, 8.131], [2.259, 8.384, 8.011], [7.891, 7.256, 10.747], [1.51, 5.76, 11.77], [3.964, 6.827, 12.728], [4.137, 0.032, 11.4], [0.204, 7.961, 6.499], [2.242, 4.279, 9.877], [7.716, 2.185, 10.736], [6.286, 5.743, 12.132], [4.514, 9.37, 12.444], [3.381, 8.644, 14.942], [8.663, 4.085, 9.125], [6.878, 0.874, 10.268], [3.561, 9.821, 10.017], [0.2, 4.285, 17.297], [4.782, 5.965, 11.647], [1.873, 1.818, 9.458], [1.902, 3.219, 12.473], [9.102, 10.183, 6.704], [2.8, 1.732, 5.368], [9.939, 0.973, 8.933], [10.395, 7.988, 23.205], [6.66, 9.342, 17.446], [3.34, 2.145, 17.555], [6.895, 2.74, 23.208], [10.445, 6.712, 17.979], [1.648, 4.034, 23.579], [3.395, 1.265, 21.818], [1.245, 2.766, 19.453], [10.393, 9.24, 21.622], [3.395, 2.739, 23.205], [4.978, 8.663, 16.22], [0.114, 7.418, 19.808], [8.335, 0.989, 15.292], [7.043, 9.645, 19.402], [8.645, 1.595, 23.632], [3.395, 6.516, 21.82], [6.896, 6.515, 21.819], [8.644, 9.284, 23.58], [8.645, 5.403, 22.107], [8.773, 0.106, 20.029], [10.396, 6.518, 21.816], [1.644, 1.593, 23.63], [10.051, 0.161, 15.184], [3.492, 2.157, 14.367], [5.029, 0.336, 15.884], [10.374, 4.276, 19.314], [3.395, 7.989, 23.207], [5.145, 1.593, 23.631], [1.904, 8.077, 19.642], [6.992, 1.17, 18.529], [10.394, 1.266, 21.819], [5.009, 2.57, 19.977], [8.49, 8.068, 19.427], [5.146, 6.843, 23.632], [3.872, 8.596, 19.615], [6.894, 9.239, 21.623], [10.394, 3.99, 21.625], [5.674, 7.591, 19.453], [10.439, 1.094, 19.274], [6.923, 2.86, 19.689], [6.896, 7.988, 23.206], [9.534, 8.887, 15.808], [3.742, 9.176, 17.778], [5.141, 4.034, 23.58], [8.642, 4.035, 23.582], [2.075, 5.986, 16.472], [6.895, 1.266, 21.82], [6.589, 8.355, 14.942], [8.647, 6.843, 23.632], [5.145, 0.153, 22.107], [1.477, 0.193, 20.034], [7.646, 6.519, 16.908], [3.395, 3.989, 21.622], [3.281, 3.151, 19.302], [7.298, 6.5, 18.855], [1.644, 0.153, 22.104], [4.627, 6.71, 16.741], [5.145, 5.403, 22.107], [5.144, 9.283, 23.58], [8.644, 0.154, 22.107], [6.895, 3.988, 21.624], [4.003, 4.235, 15.951], [8.374, 7.427, 15.274], [1.643, 9.284, 23.578], [3.541, 4.888, 18.441], [8.86, 5.561, 19.984], [3.395, 9.238, 21.622], [10.395, 2.739, 23.208], [6.834, 0.776, 16.563], [1.644, 5.404, 22.107], [1.644, 6.843, 23.632], [6.64, 4.582, 18.863], [5.146, 10.173, 20.041], [9.055, 2.737, 19.484], [1.244, 2.665, 16.117], [7.018, 9.511, 13.093], [10.092, 6.117, 15.444], [0.034, 0.717, 17.256], [1.541, 8.834, 12.53], [1.46, 7.241, 10.147], [6.107, 2.631, 16.259], [0.52, 5.916, 13.576], [3.196, 8.361, 13.244], [1.23, 5.565, 20.056], [1.934, 10.197, 17.398], [6.664, 4.69, 16.313], [4.298, 2.355, 15.997]]}, "structure_after_r2SCAN": {"cell_angstrom": [10.5, 10.5, 29.0], "elements": "O O Si O O O O O O O Si O O O Si Si O O Si Si O O Si Si O O Si O Si Si O Si Si Si Si Si O Si Si O Si O Si O O O O O Si O O O O O O Si O O O O O O O Si O O Si O O O O O Hf O O Hf O O O O O Hf Hf Hf O Hf O O O O Hf O O O Hf O O Hf Hf O O O O O O O Hf O O O Hf Hf Hf O O O O O O O O Hf O O O Hf Hf Hf O Hf O Hf O O Hf O O O O Hf Hf Hf O O O O Ag Ag O O O Ag O Ag Ti O Ag Ag Ti", "tags": "010111010010110100001001011111000111000000000101000011110111110111111000211212212211112222212211112211211212211121122121221121121222211211221221111111111111111", "positions_angstrom": [[8.918, 8.432, 8.547], [3.099, 1.05, 11.998], [9.775, 1.052, 7.313], [7.742, 9.968, 10.376], [10.052, 8.672, 10.889], [5.612, 0.766, 11.201], [4.837, 8.443, 8.145], [8.541, 6.791, 13.274], [6.283, 1.078, 8.761], [0.777, 1.049, 6.726], [7.903, 6.16, 11.961], [5.702, 6.305, 5.716], [0.612, 0.442, 11.235], [4.846, 6.704, 10.157], [7.134, 6.383, 6.589], [2.476, 1.965, 13.203], [3.78, 4.45, 5.461], [2.109, 9.531, 5.601], [1.842, 8.138, 6.442], [5.511, 2.351, 8.115], [9.732, 9.927, 13.259], [2.535, 3.349, 7.415], [4.111, 5.93, 6.112], [8.778, 3.468, 10.604], [6.579, 3.515, 7.892], [1.27, 1.307, 14.081], [0.435, 1.533, 10.102], [4.058, 4.597, 11.602], [0.236, 9.611, 12.064], [8.622, 8.588, 10.129], [4.159, 5.885, 7.736], [8.142, 3.76, 7.614], [2.794, 3.078, 8.984], [3.845, 5.695, 16.711], [2.434, 4.512, 11.463], [0.762, 6.035, 16.616], [8.94, 2.442, 7.014], [2.239, 0.499, 6.299], [9.228, 8.556, 6.956], [8.087, 7.658, 6.187], [5.133, 6.892, 8.579], [8.111, 5.044, 6.589], [3.501, 2.99, 6.151], [4.367, 2.756, 9.184], [4.866, 2.257, 6.641], [10.255, 2.844, 10.754], [2.849, 6.98, 5.793], [8.612, 4.719, 11.601], [3.508, 9.333, 8.474], [3.264, 0.193, 7.58], [6.653, 6.576, 8.131], [2.259, 8.384, 8.011], [7.922, 7.26, 10.722], [1.61, 5.858, 11.68], [4.061, 6.834, 12.784], [4.165, 0.04, 11.378], [0.204, 7.961, 6.499], [2.262, 4.304, 9.844], [7.73, 2.199, 10.733], [6.352, 5.757, 12.126], [4.512, 9.375, 12.409], [3.517, 8.805, 14.905], [8.663, 4.085, 9.125], [6.909, 0.881, 10.256], [3.571, 9.835, 10.001], [0.496, 4.5, 17.144], [4.847, 5.998, 11.663], [1.871, 1.825, 9.436], [1.943, 3.3, 12.418], [9.102, 10.183, 6.704], [2.8, 1.732, 5.368], [9.939, 0.973, 8.933], [10.741, 8.209, 23.052], [6.89, 9.575, 17.316], [3.631, 2.363, 17.4], [7.24, 2.961, 23.055], [10.75, 6.914, 17.866], [1.993, 4.255, 23.426], [3.74, 1.486, 21.665], [1.573, 3.0, 19.297], [10.739, 9.461, 21.469], [3.74, 2.96, 23.053], [5.212, 8.88, 16.067], [0.43, 7.656, 19.68], [8.554, 1.181, 15.184], [7.388, 9.889, 19.249], [8.991, 1.816, 23.479], [3.74, 6.737, 21.667], [7.242, 6.736, 21.666], [8.989, 9.504, 23.427], [8.991, 5.624, 21.954], [9.115, 0.329, 19.882], [10.741, 6.739, 21.663], [1.989, 1.814, 23.477], [10.259, 0.317, 15.161], [3.662, 2.306, 14.218], [5.267, 0.538, 15.699], [10.698, 4.515, 19.175], [3.741, 8.21, 23.054], [5.49, 1.814, 23.478], [2.223, 8.283, 19.528], [7.341, 1.397, 18.377], [10.74, 1.487, 21.666], [5.338, 2.795, 19.8], [8.775, 8.292, 19.266], [5.491, 7.064, 23.479], [4.194, 8.794, 19.49], [7.24, 9.46, 21.47], [10.74, 4.211, 21.472], [5.924, 7.7, 19.345], [10.77, 1.331, 19.159], [7.263, 3.077, 19.552], [7.242, 8.209, 23.054], [9.773, 9.06, 15.81], [4.056, 9.386, 17.662], [5.486, 4.255, 23.427], [8.987, 4.256, 23.429], [2.339, 6.228, 16.305], [7.241, 1.487, 21.667], [6.829, 8.58, 14.812], [8.993, 7.064, 23.479], [5.49, 0.374, 21.954], [1.824, 0.421, 19.873], [7.899, 6.751, 16.786], [3.74, 4.21, 21.469], [3.601, 3.379, 19.147], [7.59, 6.71, 18.739], [1.989, 0.374, 21.951], [4.899, 6.907, 16.552], [5.49, 5.624, 21.954], [5.49, 9.504, 23.427], [8.989, 0.375, 21.954], [7.24, 4.209, 21.471], [4.196, 4.446, 15.733], [8.6, 7.642, 15.166], [1.988, 9.505, 23.425], [3.84, 5.09, 18.242], [9.194, 5.804, 19.849], [3.741, 9.459, 21.47], [10.741, 2.96, 23.055], [7.045, 0.998, 16.436], [1.99, 5.625, 21.954], [1.989, 7.064, 23.479], [7.018, 4.767, 18.677], [5.488, 10.371, 19.887], [9.39, 2.969, 19.38], [1.527, 2.875, 15.994], [7.232, 9.953, 13.125], [10.329, 6.351, 15.342], [0.317, 0.943, 17.138], [1.592, 8.848, 12.516], [1.498, 7.29, 10.06], [6.329, 2.855, 16.114], [0.692, 6.104, 13.488], [3.245, 8.372, 13.257], [1.567, 5.778, 19.911], [2.289, 10.501, 17.269], [6.897, 4.934, 16.098], [4.534, 2.584, 15.821]]}, "run_times": ["melt and quench of 2 cells with the learned potential PET-MAD, 64 runs (159 atoms): 2,038 to 5,096 s each on 4 vCPUs (AMD EPYC, Intel Xeon).", "r²SCAN relaxation, 122 runs (159 atoms): 91 to 1,051 s each on 16 vCPUs (AMD EPYC, Intel Xeon).", "HSE06 single point, 4 runs (159 atoms): 439 to 852 s each on 16 vCPUs (AMD EPYC, Intel Xeon)."]}